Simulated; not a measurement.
{"formula": "Li2Pb5Cl12", "space_group": "C2/m", "property": "orbital make-up of the electronic states", "method": {"name": "r²SCAN+rVV10, with Löwdin's projections of the states", "program": "our DFT code", "known_error": "In our tests on 61 crystals, our DFT code and VASP agreed within 0.05 eV on a centre and 1 point on a share nine times in ten, but another choice of orbitals often changes a share by 10 to 60% of itself, and typically moves a centre by 0.1 eV, or by 0.3 for an early metal's d and 0.7 for a metal's p."}, "notes": ["Our DFT code projects the states on free atoms' orbitals, made orthogonal by Löwdin's method, and our own script averages over energy, so counts and shares are approximate.", "A shell's centre is the mean energy of the middle 80% of its filled states, over all its element's atoms, and its marks are the means around their 10% and 90% points. Its count includes its share of the bonds, so a formally empty shell has one too.", "Energies are from the valence-band top, and states are counted down to −17 eV. A shell may have gaps between its marks, so its centre is a mean and needn't be a level. Weight in a distant band can pull a mark far out, and the centre too.", "The shares of the highest filled and the lowest empty state are means over any states that are degenerate with them. Those within 0.3 eV can differ, since a flatter band nearby can outweigh that state.", "The rest of the states lies in shells that aren't named, such as most elements' outer s, or in no orbital, as between the atoms. Most metals' empty p shells aren't projected on, so their neighbours' counts and shares take in part of that weight.", "These states are calculated without spin–orbit coupling, which would split Pb 6p.", "The remaining notes are on the crystal's structure and ground state.", "Without spin–orbit coupling, the gap in r²SCAN+rVV10 of a halide of Tl or Pb is typically about 10% too narrow.", "With spin–orbit coupling a gap in r²SCAN+rVV10 is usually too narrow, so it needn't be nearer the real one than the gap without."], "structure": {"cell": {"a": 15.929, "b": 7.427, "c": 9.052, "beta": 106.87}, "sites": [["Li", "4g", 0, 0.2252, 0], ["Pb", "2c", 0, 0, 0.5], ["Pb", "4i", 0.315, 0, 0.6595], ["Pb", "4i", 0.3184, 0, 0.156], ["Cl", "4i", 0.0042, 0, 0.8099], ["Cl", "4i", 0.4976, 0, 0.7961], ["Cl", "8j", 0.1496, 0.2502, 0.5714], ["Cl", "8j", 0.1659, 0.2561, 0.0875]], "relaxed_in": "r²SCAN+rVV10", "starting_structure": "a calculated one from the Alexandria database"}, "values": {"filled_shells": {"Pb 6s": {"electrons_per_atom": 2.0, "centre_eV": -6.24, "lower_mark_eV": -7.9, "upper_mark_eV": -0.9}, "Pb 6p": {"electrons_per_atom": 1.2, "centre_eV": null, "lower_mark_eV": null, "upper_mark_eV": -2.1}, "Cl 3p": {"electrons_per_atom": 5.5, "centre_eV": -2.07, "lower_mark_eV": -3.7, "upper_mark_eV": -0.8}}, "shares_within_0.3_eV_of_the_valence_band_top_percent": {"Cl 3p": 80, "Pb 6s": 17, "Pb 6p": 1, "the rest": 2}, "shares_within_0.3_eV_of_the_conduction_band_bottom_percent": {"Pb 6p": 81, "Cl 3p": 6, "the rest": 13}, "shares_of_the_highest_filled_state_percent": {"Cl 3p": 82, "Pb 6s": 17, "the rest": 1}, "shares_of_the_lowest_empty_state_percent": {"Pb 6p": 85, "Cl 3p": 3, "the rest": 12}}, "ground_state": {"method": "r²SCAN+rVV10", "program": "our DFT code", "energy_above_hull_meV_per_atom": 50, "magnetic_order": "none"}, "notes_on_the_results": {"notes": ["Part of Pb 6p lies far down, among the s bands, which pull its lower mark down to −14.6 eV, and can pull its centre too, which comes out at −4.72 eV, so neither is given as a value."]}, "run_times": {"this_property": ["Our DFT code, r²SCAN+rVV10 single point with density of states (19 atoms, 48 k-points, 567-point k-mesh for the density of states): 2.2 min on 16 vCPUs (Intel Xeon)."]}}